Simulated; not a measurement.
{"formula": "Zr5GeSb2", "space_group": "I4/mcm", "property": "optical response and colour of a metal", "method": {"name": "r²SCAN", "program": "dft", "known_error": "In our tests on 21 metals, its reflectance near 633 nm missed the measured one by 4 percentage points in the median, but by 19 to 28 in copper, TiN and AuAl₂, and in an earlier test by 38 in VN."}, "notes": ["The spectrum is that of independent particles, without local fields or spin–orbit coupling. The free electrons' damping isn't calculated, but taken as 0.1 eV. The transitions between bands are smeared by 0.1 eV, and their lifetimes, which would smooth peaks and dips, are left out.", "A reflectance is a flat surface's at normal incidence, and the colour is that of its mirror reflection in daylight. They and ε are means over polarisations. The film is free-standing and has that mean ε, and the sunlight is AM1.5G. The sphere is far smaller than the wavelength, and a value for a range is a mean over photon energy.", "The lowest plasmon is taken as the first energy at which ε₁ rises through zero with an ε₂ under 2, or under 5 if that zero is sharp. The strongest peak of energy loss can lie far higher. Over 8 eV ε₁ often grazes zero, so the plasmon can be many eV wide, and another zero could have counted. Its energy hasn't been tested against measurement."], "structure": {"cell": {"a": 11.097, "c": 5.517}, "sites": [["Zr", "4b", 0, 0.5, 0.25], ["Zr", "16k", 0.0748, 0.2114, 0], ["Ge", "4a", 0, 0, 0.25], ["Sb", "8h", 0.1641, 0.6641, 0]], "relaxed_in": "r²SCAN", "starting_structure": "a guess, made by putting other elements into another crystal's structure, and relaxing or resizing it with learned potentials"}, "values": {"unscreened_plasma_energy_of_free_electrons_eV": 2.86, "least_unscreened_plasma_energy_over_polarisations_eV": 2.23, "polarisation_of_plasmon_and_onset": "along c", "lowest_plasmon_eV": 17.45, "interband_onset_eV": null, "reflectance_percent": {"450 nm": 43, "550 nm": 44, "633 nm": 51, "650 nm": 51}, "permittivity_at_633_nm": {"ε1": 0.12, "ε2": 17}, "interband_ε2": {"0.5 eV": 61, "0.75 eV": 46, "1 eV": 35, "1.25 eV": 28, "1.5 eV": 19, "2 eV": 16, "3 eV": 12, "5 eV": 11}, "colour_CIELAB": {"L*": 73, "a*": 5, "b*": 3, "C*": 5}, "sunlight_absorbed_by_an_opaque_piece_percent": 47, "daylight_through_a_10_nm_film_percent": 32, "width_of_hyperbolic_range_eV": 0.0, "absorption_of_a_small_sphere_in_water_um2_per_um3": {"400 to 700 nm": 16, "700 to 1350 nm": 6.3}, "mean_interband_ε2_from_800_to_2500_nm": 36}, "ground_state": {"method": "r²SCAN", "program": "dft", "energy_above_hull_meV_per_atom": 1, "magnetic_order": "none"}, "notes_on_the_results": {"notes": ["The free electrons' plasma energy is 2.86 eV (2.2 across c and 3.8 along c). The plasmon is given for light polarised along c, where the crystal conducts best. That polarisation's ε₁ first rises through zero at 1.68 eV, but with an ε₂ of 15 that is too damped to count as a plasmon. The lowest zero that is sharp, or has little loss, is the plasmon at 17.45 eV.", "For light polarised along c, the ε₂ of the transitions between bands is already over 1 at 0.3 eV, the lowest energy that is looked at, so no onset is given. A clear window, in which it stays under 1 just above the plasmon, is looked for only where the plasmon lies under 5 eV.", "At 633 nm, by axis, ε is −0.31 + 16i across c and 0.97 + 18i along c.", "The absorption of a small sphere of it in water has no strong, clear peak between 0.5 and 5 eV, but rises to 42 μm² per μm³ by 5 eV. The sphere's plasmon needs ε₁ near −3.5 and a small ε₂.", "From 4.47 eV to 5.84 eV, ε₁ is negative for one polarisation and positive for another, and that is the widest of several such stretches. But to count as hyperbolic it has to be larger in size than ε₂ in both, and no such range is 0.05 eV wide. Within that stretch it comes nearest at 4.72 eV, where ε is 2.2 + 11i across c and −3.4 + 12i along c."]}, "run_times": {"this_property": ["r²SCAN single point with independent-particle optics (16 atoms, 180 k-points, 90-point k-mesh for the optics, 253 bands, k·p interpolation between the k-points): 1.9 min on 4 vCPUs (AMD EPYC)."]}}